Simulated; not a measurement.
{"formula": "CaMg2Bi2", "space_group": "P-3m1", "property": "relaxed structure and ground state", "method": {"name": "rVV10", "program": "VASP 6.6.1", "in_general": "The crystal is relaxed with density functional theory in VASP, a plane-wave PAW code, using rVV10, a nonlocal van der Waals functional, with spin. DFT starts from a learned potential's guess (PET-MAD or PET-OMat) where that lies near the starting structure, and from the starting structure too where the guess goes far. A few collinear magnetic orders are tried wherever a moment survives, and the relaxation keeps the starting symmetry unless such an order lowers it. All this is at 0 K, for perfectly ordered crystals, without zero-point energy, spin–orbit coupling or a Hubbard U. VASP gives the energies, forces and stresses, and our own optimiser moves the atoms and the cell, with the stress corrected for the finite cutoff.", "caveats": ["Spin–orbit coupling, which is left out, may narrow or close this gap. In our tests on 266 insulators with bismuth, pooled over methods from PBE and r²SCAN to hybrids and G₀W₀, it took 0.45 eV off the gap in the median, and up to 1.7."]}, "values": {"volume_Å3_per_atom": 30.83, "density_g_per_cm3": 5.46, "formation_energy_eV_per_atom": -0.538, "band_gap_eV": 0.43, "least_direct_gap_eV": 0.43, "magnetic_order": "none"}, "structure": {"cell": {"a": 4.797, "c": 7.733}, "sites": [["Ca", "1a", 0, 0, 0], ["Mg", "2d", "1/3", "2/3", 0.3727], ["Bi", "2d", "1/3", "2/3", 0.7618]], "relaxed_in": "rVV10", "starting_structure": "a measured one from the Crystallography Open Database", "before_relaxation": {"space_group": "P-3m1", "cell": {"a": 4.724, "c": 7.651}, "sites": [["Ca", "1a", 0, 0, 0], ["Mg", "2d", "1/3", "2/3", 0.3699], ["Bi", "2d", "1/3", "2/3", 0.7587]]}}, "measured": ["Measured at 173 K: a = 4.724 Å and c = 7.651 Å (May et al., Inorganic Chemistry, 2011; COD 4326718). The relaxed volume is 4.2% larger. In the measured cell, the relaxed fractional coordinates put every atom within 0.03 Å of its measured place."], "notes_on_the_results": {"notes": ["Relaxed CaMg₂Bi₂: space group P-3m1, 5 atoms in the primitive cell, 30.83 Å³ per atom, 5.46 g/cm³", "Neighbours: Ca has 6 Bi at 3.33 Å [octahedron]. Mg has 4 Bi (3 at 2.96 and 1 at 3.01 Å) and 3 Mg at 3.40 Å. Bi has 4 Mg (3 at 2.96 and 1 at 3.01 Å) and 3 Ca at 3.33 Å. The shortest Ca–Mg distance is 4.00 Å.", "Formation energy: −0.538 eV per atom, from fcc Ca (space group Fm-3m), hcp Mg (space group P6_3/mmc) and rhombohedral Bi (space group R-3m).", "Magnetism: no moments survive from a start with parallel spins.", "Band gap (rVV10): 0.43 eV, direct, at Γ. Spin–orbit coupling, which is left out, may narrow or close this gap. In our tests on 266 insulators with bismuth, pooled over methods from PBE and r²SCAN to hybrids and G₀W₀, it took 0.45 eV off the gap in the median, and up to 1.7."]}, "run_times": {"this_calculation": ["VASP, rVV10 single point, 2 runs (5 atoms): 31 s (36 k-points, spin-polarised, light settings) and 94 s (196 k-points) on 16 vCPUs (AMD EPYC).", "The learned potential PET-OMat, finite-difference Hessian to precondition DFT's relaxation (5 atoms): 10 s on 4 vCPUs (AMD EPYC).", "VASP, rVV10 relaxation (5 atoms, 75 k-points, 3 steps): 86 s on 16 vCPUs (Intel Xeon).", "VASP, rVV10 single point with band energies (5 atoms, 196 k-points, bands at 155 k-points): 2.9 min on 16 vCPUs (AMD EPYC).", "Together these used 1.7 vCPU-hours."]}}